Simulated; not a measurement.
{"material": "amorphous SiO₂/largely crystalline HfO₂ with an oxide layer of 75% Po and 25% Lu", "family": "dipole layers between amorphous silica and largely crystalline hafnia", "design": {"dopant": "Lu", "codopant": "Po", "share": 75}, "added_cations_1e14_per_cm2": {"Lu": 1.81, "Po": 5.44}, "method": "Learned potentials made this structure. NEP89 quenched the two films, and PET-MAD relaxed them, and then, with every mass set to 25 u, melted the middle of the stack at 5000 K, held it at 3200 K for 4.5 ps, cooled it to 1400 K in 9 ps and then to 100 K, and relaxed it. r²SCAN at 500 eV (PAW, Γ point, dipole correction) then relaxed it for up to 12 steps, towards 0.12 eV/Å. Atoms tagged 0 stayed where the potentials put them, and those tagged 2 moved as one body. The undoped stacks' and crystalline oxides' values were calculated beforehand in the DFT code, with the same PAW files. A threshold shift is the vacuum step of a blank, which is the same stack with a layer of HfO₂, less this stack's.", "check_against_measurements": "This method missed its check: for six elements, differences between mean shifts were 0.32 V off, where 0.25 was allowed and predicting no change gives 0.44. That supports a large change's direction, and not its size. The other quantities are unchecked. No measured shift was compared for Lu. No measured shift was compared for Po.", "limits": "There is no silicon channel, gate metal or fixed charge, and the layer was put at the interface by hand. The potentials have no explicit long-range electrostatics. PET-MAD's energies favour large dipoles more than r²SCAN's do, so it probably exaggerates differences between layers. The slab's free faces can set its gap. The melt's height is fixed by an assumed volume for each oxide, which the added thickness mostly repeats.", "note": "This is one small glass. Its step scatters from glass to glass by 0.6 to 1.2 V, depending on the layer, so only the mean of many is a prediction. A state's shares are as the DFT code divides it among the atoms, and another division would give other shares.", "zero_of_the_shifts": "The blank only adds HfO₂ to HfO₂, which should shift nothing, yet its vacuum step lies 0.26 ± 0.05 V from that of the stack with no layer, for an unknown cause. So the zero of these shifts is unsure by about that much, and those from the blank were mostly more negative than the measured ones.", "threshold_shift_of_all_cells_V": {"mean": -0.796, "standard_error": 0.071, "cells": 125, "mean_from_the_stack_with_no_layer": -0.527}, "r2SCAN": {"vacuum_step_hafnia_less_silica_eV": -0.251, "slab_gap_eV": 2.766, "highest_filled_state_shares": {"O": 0.95, "Si": 0.0, "Hf": 0.05, "Po": 0.0, "Lu": 0.0}, "lowest_empty_state_shares": {"O": 0.48, "Si": 0.0, "Hf": 0.07, "Po": 0.43, "Lu": 0.01}, "threshold_shift_V": -1.571, "largest_force_left_eV_per_angstrom": 0.205, "dopants": {"Lu": {"effective_coordination_number": 4.97, "oxygen_bond_angstrom": 2.188, "share_of_its_oxygens_on_Si": 0.4, "share_of_its_oxygens_on_Hf": 0.5}, "Po": {"effective_coordination_number": 3.98, "oxygen_bond_angstrom": 2.102, "share_of_its_oxygens_on_Si": 0.0, "share_of_its_oxygens_on_Hf": 0.85}}, "Si_O_Si_bridges": 44, "oxygens_on_one_Si": 8, "O_O_bonds": 0}, "structure_from_the_learned_potentials": {"cell_angstrom": [10.5, 10.5, 29.0], "elements": "O O Si O O O O O O Si Si Si Si O O Si O Si O O O Si Si O O Si O O Si O O O O Si O Si Si O O Si O O O O O O O O Si O O O Si O O O O Si Si Si Si O Si Si O O O O O Si O O Hf O O Hf O Hf Hf O O O Hf Hf O O Hf O Hf O Hf O O O Hf O Hf O O O O O Hf O O O O O O O O O O O O O O O O Hf O O Hf Hf O O O Hf O O Hf Hf O O O Hf O O Hf Hf O Hf Hf Hf O O Po O Lu Po O O Po O Lu O O O O O O O Po Po O Po O", "tags": "11001001010010001110111011101010100111100110100101100101011000010011101021212121212121112222221211111221222211121111211111121122221122221221212211111111111111111111111", "positions_angstrom": [[1.694, 4.725, 11.425], [4.093, 8.561, 9.654], [0.344, 5.976, 6.041], [9.718, 9.804, 5.23], [5.467, 10.221, 12.161], [4.152, 6.838, 7.728], [7.251, 0.693, 5.114], [9.756, 4.065, 10.652], [0.529, 8.757, 7.348], [6.475, 9.513, 11.17], [0.458, 9.596, 8.721], [3.5, 6.407, 6.301], [5.798, 3.318, 11.676], [6.832, 5.11, 6.591], [0.654, 3.058, 7.773], [5.507, 4.121, 6.46], [6.716, 10.176, 9.652], [9.567, 9.564, 11.196], [8.031, 5.434, 9.072], [6.113, 8.684, 7.734], [3.038, 2.028, 8.489], [4.029, 3.231, 9.034], [8.314, 4.836, 10.586], [4.323, 5.068, 5.844], [10.418, 8.41, 11.978], [2.621, 8.302, 10.314], [5.399, 4.676, 12.472], [5.189, 3.599, 7.968], [1.409, 1.995, 8.71], [5.562, 2.706, 5.588], [7.201, 3.7, 10.933], [8.28, 10.356, 7.317], [7.244, 7.346, 16.654], [6.818, 10.139, 8.001], [4.544, 0.043, 5.198], [2.656, 5.509, 10.368], [4.749, 5.312, 13.786], [5.976, 7.914, 11.258], [9.625, 9.308, 9.592], [5.759, 1.071, 5.751], [3.595, 9.379, 7.348], [7.022, 10.098, 15.925], [4.699, 2.945, 10.486], [9.48, 6.137, 6.971], [6.541, 2.811, 16.109], [8.721, 3.647, 7.321], [3.735, 7.748, 5.339], [1.66, 9.446, 9.803], [0.486, 8.895, 5.714], [1.243, 2.393, 10.261], [8.392, 5.987, 11.734], [1.92, 6.02, 6.519], [4.563, 8.34, 8.152], [0.148, 6.35, 14.14], [1.916, 9.595, 5.27], [1.921, 6.891, 9.896], [0.292, 7.362, 5.145], [4.567, 7.364, 11.82], [0.424, 1.061, 12.967], [8.717, 0.44, 5.846], [3.476, 9.358, 5.72], [0.119, 4.393, 5.562], [10.071, 3.192, 6.557], [0.626, 3.489, 11.269], [9.642, 1.796, 5.844], [0.574, 0.648, 8.344], [9.464, 3.902, 15.058], [3.017, 4.512, 9.164], [5.812, 2.206, 12.806], [8.234, 5.179, 7.458], [8.037, 9.368, 11.708], [5.866, 0.78, 7.347], [6.614, 5.932, 22.359], [6.701, 5.63, 20.19], [4.865, 7.046, 22.068], [0.544, 8.532, 18.339], [6.613, 4.559, 23.831], [6.333, 6.835, 18.471], [1.367, 3.268, 23.459], [3.962, 9.596, 14.782], [3.116, 4.559, 23.83], [6.871, 8.561, 19.3], [8.366, 8.519, 23.455], [2.882, 1.056, 18.404], [1.368, 9.774, 21.873], [9.801, 0.748, 20.133], [8.47, 4.462, 19.78], [2.064, 9.722, 18.336], [3.114, 5.932, 22.357], [3.115, 9.809, 23.831], [10.115, 0.686, 22.355], [10.115, 4.562, 23.832], [3.116, 2.118, 23.886], [6.616, 7.368, 23.884], [9.851, 1.693, 18.357], [1.367, 4.523, 21.875], [9.31, 7.199, 13.023], [9.929, 8.37, 19.915], [4.47, 7.684, 19.234], [5.017, 5.256, 18.022], [9.871, 7.853, 16.78], [8.364, 4.524, 21.876], [8.366, 3.268, 23.459], [8.545, 8.382, 14.44], [10.115, 2.12, 23.883], [3.114, 7.368, 23.882], [4.865, 1.797, 22.069], [10.115, 7.371, 23.883], [6.6, 0.385, 20.188], [3.131, 5.486, 20.023], [4.67, 6.919, 13.393], [8.364, 9.773, 21.871], [4.699, 10.494, 17.988], [10.231, 3.399, 19.332], [0.822, 9.657, 15.717], [9.808, 0.763, 14.165], [8.365, 7.048, 22.068], [2.86, 4.767, 16.977], [9.356, 10.061, 17.904], [4.972, 9.587, 19.766], [3.439, 0.514, 20.227], [2.366, 7.157, 15.895], [9.284, 9.79, 15.797], [6.615, 0.683, 22.359], [4.672, 2.496, 17.865], [2.597, 3.097, 19.334], [10.114, 9.812, 23.825], [1.366, 8.518, 23.455], [4.865, 9.77, 21.874], [1.367, 1.8, 22.068], [4.487, 3.732, 16.082], [1.167, 4.84, 19.258], [4.866, 4.521, 21.873], [6.616, 2.118, 23.885], [6.616, 9.809, 23.83], [4.866, 8.516, 23.458], [7.823, 2.748, 18.8], [8.365, 1.799, 22.068], [3.115, 0.683, 22.359], [3.382, 6.679, 17.708], [1.365, 7.048, 22.067], [8.494, 9.666, 19.834], [10.114, 5.934, 22.359], [4.866, 3.267, 23.457], [0.476, 2.701, 12.698], [3.173, 8.306, 11.858], [8.23, 2.432, 14.706], [0.235, 5.112, 17.188], [1.479, 5.131, 15.322], [6.48, 1.373, 17.656], [1.128, 1.677, 17.634], [8.13, 5.657, 18.17], [2.126, 8.718, 14.487], [1.914, 0.471, 13.245], [4.167, 0.915, 13.459], [1.578, 6.84, 18.605], [3.321, 4.721, 14.284], [10.093, 5.661, 20.235], [4.05, 6.078, 10.967], [3.93, 2.172, 15.141], [4.89, 7.753, 16.841], [5.664, 5.112, 15.096], [4.466, 3.946, 19.699], [9.028, 6.03, 16.357], [8.813, 1.398, 16.415], [6.045, 8.404, 15.291], [10.204, 0.481, 11.61]]}, "structure_after_r2SCAN": {"cell_angstrom": [10.5, 10.5, 29.0], "elements": "O O Si O O O O O O Si Si Si Si O O Si O Si O O O Si Si O O Si O O Si O O O O Si O Si Si O O Si O O O O O O O O Si O O O Si O O O O Si Si Si Si O Si Si O O O O O Si O O Hf O O Hf O Hf Hf O O O Hf Hf O O Hf O Hf O Hf O O O Hf O Hf O O O O O Hf O O O O O O O O O O O O O O O O Hf O O Hf Hf O O O Hf O O Hf Hf O O O Hf O O Hf Hf O Hf Hf Hf O O Po O Lu Po O O Po O Lu O O O O O O O Po Po O Po O", "tags": "11001001010010001110111011101010100111100110100101100101011000010011101021212121212121112222221211111221222211121111211111121122221122221221212211111111111111111111111", "positions_angstrom": [[1.718, 4.696, 11.436], [4.091, 8.546, 9.653], [0.344, 5.976, 6.041], [9.718, 9.804, 5.23], [5.514, 10.297, 12.137], [4.152, 6.838, 7.728], [7.251, 0.693, 5.114], [9.811, 4.036, 10.587], [0.529, 8.757, 7.348], [6.501, 9.553, 11.154], [0.458, 9.596, 8.721], [3.5, 6.407, 6.301], [5.873, 3.341, 11.623], [6.832, 5.11, 6.591], [0.654, 3.058, 7.773], [5.507, 4.121, 6.46], [6.712, 10.204, 9.638], [9.583, 9.55, 11.153], [8.026, 5.415, 9.062], [6.113, 8.684, 7.734], [3.055, 2.023, 8.473], [4.035, 3.226, 9.033], [8.348, 4.76, 10.535], [4.323, 5.068, 5.844], [10.45, 8.378, 11.882], [2.62, 8.291, 10.313], [5.66, 4.788, 12.326], [5.189, 3.599, 7.968], [1.424, 1.989, 8.693], [5.562, 2.706, 5.588], [7.291, 3.558, 10.848], [8.28, 10.356, 7.317], [7.493, 7.49, 16.515], [6.818, 10.139, 8.001], [4.544, 0.043, 5.198], [2.667, 5.495, 10.375], [4.978, 5.294, 13.685], [5.989, 7.961, 11.24], [9.611, 9.281, 9.549], [5.759, 1.071, 5.751], [3.595, 9.379, 7.348], [7.234, 10.126, 15.691], [4.721, 2.964, 10.489], [9.48, 6.137, 6.971], [6.653, 2.695, 15.942], [8.721, 3.647, 7.321], [3.735, 7.748, 5.339], [1.667, 9.433, 9.79], [0.486, 8.895, 5.714], [1.296, 2.381, 10.246], [8.4, 5.917, 11.662], [1.92, 6.02, 6.519], [4.563, 8.34, 8.152], [0.337, 6.254, 13.948], [1.916, 9.595, 5.27], [1.922, 6.873, 9.913], [0.292, 7.362, 5.145], [4.598, 7.362, 11.797], [0.502, 0.997, 12.867], [8.717, 0.44, 5.846], [3.476, 9.358, 5.72], [0.119, 4.393, 5.562], [10.071, 3.192, 6.557], [0.654, 3.458, 11.25], [9.642, 1.796, 5.844], [0.574, 0.648, 8.344], [9.039, 4.012, 14.644], [3.024, 4.505, 9.165], [5.816, 2.328, 12.854], [8.234, 5.179, 7.458], [8.06, 9.432, 11.68], [5.866, 0.78, 7.347], [6.838, 5.938, 22.113], [6.94, 5.616, 19.968], [5.089, 7.051, 21.822], [0.838, 8.516, 17.971], [6.836, 4.564, 23.585], [6.571, 6.801, 18.261], [1.59, 3.274, 23.213], [4.058, 9.592, 14.69], [3.34, 4.565, 23.584], [7.091, 8.492, 19.196], [8.589, 8.524, 23.209], [3.162, 0.962, 18.112], [1.591, 9.779, 21.626], [10.003, 0.702, 19.9], [8.678, 4.447, 19.542], [2.53, 9.51, 18.049], [3.338, 5.938, 22.111], [3.338, 9.814, 23.585], [10.339, 0.691, 22.109], [10.339, 4.567, 23.586], [3.339, 2.124, 23.64], [6.839, 7.374, 23.638], [10.061, 1.658, 18.138], [1.59, 4.528, 21.629], [9.443, 7.063, 12.897], [10.269, 8.331, 19.598], [4.711, 7.618, 19.057], [5.247, 5.188, 17.863], [10.093, 7.764, 16.515], [8.587, 4.529, 21.63], [8.589, 3.274, 23.213], [8.661, 8.252, 14.26], [10.339, 2.126, 23.637], [3.338, 7.373, 23.636], [5.089, 1.802, 21.823], [10.339, 7.377, 23.637], [6.785, 0.416, 19.848], [3.361, 5.484, 19.803], [4.752, 6.905, 13.361], [8.587, 9.778, 21.625], [5.025, 10.394, 17.74], [10.453, 3.398, 19.032], [1.017, 9.614, 15.751], [9.951, 0.519, 14.021], [8.588, 7.053, 21.822], [3.086, 4.732, 16.819], [9.497, 10.016, 17.681], [5.17, 9.517, 19.552], [3.67, 0.5, 19.958], [2.563, 7.125, 15.719], [9.401, 9.72, 15.611], [6.838, 0.688, 22.112], [4.935, 2.424, 17.783], [2.824, 3.071, 19.127], [10.338, 9.817, 23.579], [1.59, 8.524, 23.209], [5.088, 9.776, 21.628], [1.59, 1.805, 21.822], [4.7, 3.672, 15.983], [1.412, 4.799, 19.178], [5.09, 4.526, 21.627], [6.84, 2.124, 23.639], [6.839, 9.815, 23.584], [5.089, 8.522, 23.211], [7.993, 2.726, 18.66], [8.588, 1.805, 21.821], [3.338, 0.688, 22.113], [3.593, 6.638, 17.599], [1.588, 7.054, 21.82], [8.796, 9.535, 19.611], [10.338, 5.939, 22.113], [5.09, 3.273, 23.211], [0.478, 2.652, 12.666], [3.192, 8.287, 11.854], [8.136, 2.313, 14.561], [0.363, 4.962, 16.77], [1.771, 5.157, 15.135], [6.725, 1.276, 17.63], [1.347, 1.47, 17.496], [8.306, 5.574, 17.888], [2.251, 8.732, 14.438], [2.019, 0.487, 13.118], [4.188, 0.943, 13.466], [1.71, 6.734, 18.326], [3.6, 4.556, 14.113], [10.288, 5.647, 20.005], [4.059, 6.065, 10.972], [3.938, 2.053, 15.266], [5.077, 7.627, 16.628], [5.88, 5.102, 14.995], [4.683, 3.892, 19.512], [9.212, 5.946, 16.078], [9.035, 1.449, 16.227], [6.253, 8.393, 15.164], [10.291, 0.454, 11.49]]}, "run_times": ["melt and quench of 2 cells with the learned potential PET-MAD, 64 runs (167 atoms): 2,198 to 5,566 s each on 4 vCPUs (AMD EPYC, Intel Xeon).", "r²SCAN relaxation, 126 runs (167 atoms): 464 to 2,508 s each on 16 vCPUs (AMD EPYC, Intel Xeon).", "HSE06 single point, 4 runs (167 atoms): 649 to 1,400 s each on 16 vCPUs (AMD EPYC, Intel Xeon)."]}